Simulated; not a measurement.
{"formula": "RhPd2", "space_group": "Immm", "property": "optical response and colour of a metal", "method": {"name": "r²SCAN", "program": "dft", "known_error": "In our tests on 21 metals, its reflectance near 633 nm missed the measured one by 4 percentage points in the median, but by 19 to 28 in copper, TiN and AuAl₂, and in an earlier test by 38 in VN."}, "notes": ["The spectrum is that of independent particles, without local fields or spin–orbit coupling. The free electrons' damping isn't calculated, but taken as 0.1 eV. The transitions between bands are smeared by 0.1 eV, and their lifetimes, which would smooth peaks and dips, are left out.", "A reflectance is a flat surface's at normal incidence, and the colour is that of its mirror reflection in daylight. They and ε are means over polarisations. The film is free-standing and has that mean ε, and the sunlight is AM1.5G. The sphere is far smaller than the wavelength, and a value for a range is a mean over photon energy.", "These are the figures of the magnetic order that is given, and can change much with that order. The plasma energy and colour can be far off if the moments are false.", "The lowest plasmon is taken as the first energy at which ε₁ rises through zero with an ε₂ under 2, or under 5 if that zero is sharp. The strongest peak of energy loss can lie far higher. Over 8 eV ε₁ often grazes zero, so the plasmon can be many eV wide, and another zero could have counted. Its energy hasn't been tested against measurement.", "The remaining notes are on the crystal's structure and ground state.", "r²SCAN can give a metal moments that are too large, or that the real one lacks, and can choose the wrong order."], "caution": "The crystal's structure or ground state is in some doubt; see the notes after the results.", "values": {"unscreened_plasma_energy_of_free_electrons_eV": 6.32, "least_unscreened_plasma_energy_over_polarisations_eV": 6.04, "polarisation_of_plasmon_and_onset": "along a", "lowest_plasmon_eV": 8.1, "interband_onset_eV": null, "reflectance_percent": {"450 nm": 70, "550 nm": 72, "633 nm": 75, "650 nm": 75}, "permittivity_at_633_nm": {"ε1": -22, "ε2": 26}, "interband_ε2": {"0.5 eV": 78, "0.75 eV": 78, "1 eV": 80, "1.25 eV": 51, "1.5 eV": 38, "2 eV": 24, "3 eV": 12, "5 eV": 4.7}, "plasmonic_quality_−ε1/ε2_at_633_nm": 0.83, "colour_CIELAB": {"L*": 88, "a*": 1, "b*": 2, "C*": 2}, "sunlight_absorbed_by_an_opaque_piece_percent": 24, "daylight_through_a_10_nm_film_percent": 16, "width_of_hyperbolic_range_eV": 0.0, "absorption_of_a_small_sphere_in_water_um2_per_um3": {"400 to 700 nm": 11, "700 to 1350 nm": 2.4}, "mean_interband_ε2_from_800_to_2500_nm": 65}, "structure": {"cell": {"a": 2.743, "b": 3.911, "c": 8.236}, "sites": [["Rh", "2a", 0, 0, 0], ["Pd", "4i", 0, 0, 0.335]], "relaxed_in": "r²SCAN", "starting_structure": "a calculated one from the Alexandria database"}, "ground_state": {"method": "r²SCAN", "program": "dft", "energy_above_hull_meV_per_atom": 60, "magnetic_order": "ferromagnetic"}, "notes_on_the_results": {"notes": ["The free electrons' plasma energy is 6.32 eV (6.7 along a, 6.2 along b and 6.0 along c). The plasmon is given for light polarised along a, where the crystal conducts best. With the transitions between bands, the lowest plasmon lies at 8.10 eV, where that polarisation's ε₁ rises through zero and ε₂, with the free electrons' part, is 1.4.", "For light polarised along a, the ε₂ of the transitions between bands is already over 1 at 0.3 eV, the lowest energy that is looked at, so no onset is given. A clear window, in which it stays under 1 just above the plasmon, is looked for only where the plasmon lies under 5 eV.", "The absorption of a small sphere of it in water has no strong, clear peak between 0.5 and 5 eV, but rises to 114 μm² per μm³ by 5 eV. The sphere's plasmon needs ε₁ near −3.5 and a small ε₂.", "The remaining notes are on the crystal's structure and ground state.", "The ground state leaves out spin–orbit coupling, which is strong on Rh, and can change or remove the moments, and with them the order and any gap."]}, "run_times": {"this_property": ["r²SCAN single point with independent-particle optics (3 atoms, 4,608 k-points, 60 bands, k·p interpolation between the k-points, spin-polarised): 2.7 min on 4 vCPUs (Intel Xeon)."]}}